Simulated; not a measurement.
{"formula": "Na2Ti3Cl8", "space_group": "C2/m", "property": "effective masses", "method": {"name": "r²SCAN+U without spin–orbit coupling or phonons, as the bare bands' conductivity masses, averaged over each edge's carriers at 300 K", "program": "The DFT code and BoltzTraP2 26.3.1"}, "notes": ["A carrier's mass is the harmonic mean over directions.", "The distance to the next band is the least at one k-point, among the states within 0.1 eV of the edge.", "A density-of-states mass is that of one band with both spins which would hold as many carriers.", "The moments are held in their order, which a real crystal may have lost at 300 K. Another order, even of nearly the same energy, can halve or double a heavy mass.", "Values are capped at 50 mₑ. A heavier mass is only rough, and the interpolation's noise can make it far too light.", "These masses can depend strongly on the U, and with the same U two codes differed by a quarter in one of our tests. Real carriers in such a crystal may hop as small polarons, which are left out.", "Coordinates of k are in the reciprocal axes of the conventional cell.", "The remaining notes are on the crystal's structure and ground state.", "In our tests on five chlorides and bromides, the gap in r²SCAN with a U was up to 1.5 eV too narrow.", "r²SCAN+U can choose the wrong magnetic order, or give one to a crystal that really has none.", "With a U, an order of the d orbitals can distort a crystal far more than it really does."], "caution": "Some of these results are doubtful; see the notes after them.", "values": {"electron_mass_mₑ": 4.3, "electron_masses_by_direction_mₑ": {"at 4° from a": 3.1, "along b": 3.4, "at 4° from the normal to the ab plane": 12}, "electron_density_of_states_mass_mₑ": 2.6, "effective_density_of_conduction_states_at_300_K_per_cm3": 1e+20, "conduction_bottom_at": "Γ", "distance_to_the_next_conduction_band_of_its_spin_eV": 0.07, "distance_to_the_conduction_bottom_of_the_other_spin_eV": 0.07, "hole_mass_mₑ": 13, "hole_masses_by_direction_mₑ": {"along b": 5.6, "at 3° from a": 18, "at 3° from the normal to the ab plane": "over 50"}, "hole_density_of_states_mass_mₑ": 7.7, "effective_density_of_valence_states_at_300_K_per_cm3": 5.3e+20, "valence_top_at": "zone-boundary point k = (1, 0, −0.5)", "distance_to_the_next_valence_band_of_its_spin_eV": 0.03, "distance_to_the_valence_top_of_the_other_spin_eV": 0.09}, "structure": {"cell": {"a": 12.965, "b": 7.516, "c": 7.844, "beta": 123.5}, "sites": [["Na", "4i", 0.3413, 0, 0.5264], ["Ti", "2a", 0, 0, 0], ["Ti", "4e", 0.25, 0.25, 0], ["Cl", "4i", 0.0959, 0, 0.786], ["Cl", "4i", 0.3994, 0, 0.2213], ["Cl", "8j", 0.1605, 0.2384, 0.2216]], "relaxed_in": "r²SCAN+U (U = 1.4 eV on Ti)", "starting_structure": "a measured one from the Crystallography Open Database"}, "ground_state": {"method": "r²SCAN+U", "program": "dft", "energy_above_hull_meV_per_atom": 3, "magnetic_order": "ferrimagnetic", "kind_of_order_is_decided_in_this_method": false}, "notes_on_the_results": {"notes": ["Holes, whose edge lies at the zone-boundary point k = (1, 0, −0.5): 5.63 mₑ along b, 18.1 at 3° from a and 170 at 3° from the normal to the ab plane, with a harmonic mean of 12.6. Their density-of-states mass, that of one band with both spins which would hold as many carriers as all their valleys do, is 7.66 mₑ. At the edge's own wavevector, the next band of its spin lies 0.10 eV lower. Among the states within 0.1 eV of the edge, that vertical distance falls to about 0.03 eV. The other spin's edge lies about 0.09 eV lower.", "The remaining notes are on the crystal's structure and ground state.", "The crystal's structure is within 0.1 Å of space group R-3m.", "The crystal's relaxation began in space group R-3m with 13 atoms in the primitive cell, and didn't keep that symmetry.", "The magnetic order is undecided, since the lowest states are too close to rank with confidence."], "on_the_method": {"known_error": "We have no test on magnets or on bands as narrow as its electrons' and holes', whose masses depend strongly on the functional and the U, and whose real carriers often hop as small polarons."}}, "run_times": {"this_property": ["r²SCAN+U single point with band energies, 5 runs (13 atoms, 128 k-points, spin-polarised): from 20 s (bands at 56 k-points) to 39 s (bands at 297 k-points) on 16 vCPUs (AMD EPYC), summing to 2.7 min.", "BoltzTraP2, band interpolation and Boltzmann transport (13 atoms, 9 bands, 580 irreducible k-points): 10 s on 4 vCPUs (AMD EPYC).", "Together these used 44 vCPU-minutes."]}}